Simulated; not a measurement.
{"formula": "TlNiFe2Cl8", "space_group": "Cm", "property": "refractive index and optical absorption", "method": {"name": "r²SCAN+U+rVV10 by independent particles, moved to HSE06's gap, without excitons, local fields, phonons or spin–orbit coupling", "program": "dft", "known_error": "We have no test on magnets, and in our tests on 54 other crystals with direct gaps over 1.2 eV, it missed the refractive index measured below the gap by 3% on average."}, "notes": ["In a magnet one shift for all transitions is crude, and those within an ion's own shell, which colour many such crystals, are missing. If p, d or f levels of Tl form a band edge, spin–orbit coupling mixes them, which can brighten a weak or forbidden transition, though not one that parity forbids, and can shrink the spread between polarisations.", "The onsets share the error of HSE06's gap. In our tests on 44 magnetic insulators of 3d metals, HSE06 missed the measured gap, mostly an edge of absorption, by 0.7 eV on average, and was usually too wide.", "Coordinates of k are in the reciprocal axes of the conventional cell.", "The remaining notes are on the crystal's structure and ground state.", "In our tests on five chlorides and bromides, the gap in r²SCAN with a U was up to 1.5 eV too narrow.", "r²SCAN+U+rVV10 can choose the wrong magnetic order, or give one to a crystal that really has none.", "With a U, an order of the d orbitals can distort a crystal far more than it really does."], "caution": "The crystal's structure or ground state is in some doubt; see the notes after the results.", "structure": {"cell": {"a": 9.976, "b": 6.924, "c": 8.893, "beta": 98.55}, "sites": [["Tl", "2a", 0, 0, 0], ["Ni", "2a", 0.0191, 0, 0.4794], ["Fe", "2a", 0.4164, 0, 0.6891], ["Fe", "2a", 0.6514, 0, 0.2739], ["Cl", "2a", 0.2622, 0, 0.4818], ["Cl", "2a", 0.3364, 0, 0.9038], ["Cl", "2a", 0.6981, 0, 0.0336], ["Cl", "2a", 0.7892, 0, 0.5042], ["Cl", "4b", 0.0534, 0.2446, 0.6848], ["Cl", "4b", 0.4934, 0.2564, 0.2895]], "relaxed_in": "r²SCAN+U+rVV10 (U = 2.4 eV on Ni and 2.5 eV on Fe)", "starting_structure": "a calculated one from the Alexandria database"}, "values": {"refractive_index_at_long_wavelengths": 1.95, "electronic_permittivity": 3.78, "refractive_index_at_589_nm": 2.01, "refractive_index_at_589_nm_by_polarisation": {"along b": 1.99, "at 37° from a": 2.01, "at 28° from c": 2.04}, "birefringence_at_long_wavelengths": 0.063, "birefringence_at_589_nm": 0.051, "abbe_number": null, "onset_of_direct_absorption_at_1_per_μm_eV": 1.66, "onset_above_band_gap_eV": 0.18, "onset_of_direct_absorption_at_10_per_μm_eV": 3.19, "direct_absorption_at_589_nm_per_μm": 0, "efficiency_of_an_ideal_solar_cell_0.5_μm_thick_by_direct_absorption_percent": 11.5}, "ground_state": {"method": "r²SCAN+U+rVV10", "program": "dft", "energy_above_hull_meV_per_atom": 77, "magnetic_order": "ferrimagnetic", "kind_of_order_is_decided_in_this_method": false}, "notes_on_the_results": {"notes": ["Every transition is moved up by 0.53 eV, which makes the least direct gap 1.52 eV, as in HSE06. The band gap in HSE06 is 1.49 eV, and without phonons nothing is absorbed between the two.", "The transition across r²SCAN+U+rVV10's least direct gap, at a point near k = (0, 0.62, 0.5), is forbidden or nearly so: its Kane energy 2|p|²/m is under 0.01 eV. No transition at that point up to 3.0 eV higher has a mean Kane energy of 1 eV.", "Some polarisation reaches 1 per μm at 1.64 eV, and at 1.78 eV all of them do, a spread of 0.14 eV. The first polarisation lies at 27° from c and the last along b, 90° apart. In between, the strongest absorption falls back to 1.0 per μm, at 1.73 eV.", "Up to 9 eV, the mean ε₂, smoothed by 0.1 eV, has peaks of 0.25 at 1.8 eV, 1.6 at 3.8 eV, 2.0 at 5.4 eV and 3.0 at 7.1 eV.", "The mean index rises by 0.1726 from 656 to 486 nm, for an Abbe number of 5.9, which doesn't count, since the crystal absorbs at or near those wavelengths.", "Sunlight (AM1.5G) offers 29.5 mA/cm² above the band gap of 1.49 eV, of which a film 500 nm thick on a mirror, with no reflection at its front, absorbs 10.8. With only the radiative loss of a perfect absorber with that gap, a film's efficiency would be 11.5%.", "The remaining notes are on the crystal's structure and ground state.", "The crystal's relaxation began in space group C2/m with 12 atoms in the primitive cell, and didn't keep that symmetry.", "The magnetic order is undecided, since the lowest states are too close to rank with confidence."]}, "run_times": {"this_property": ["HSE06 single point with band energies (12 atoms, 24 k-points, bands at 8 k-points, spin-polarised): 90 s on 16 vCPUs (Intel Xeon).", "r²SCAN+U+rVV10 single point with independent-particle optics (12 atoms, 144 k-points, 72-point k-mesh for the optics, 134 bands, k·p interpolation between the k-points, spin-polarised): 1.8 min on 16 vCPUs (Intel Xeon).", "r²SCAN+U+rVV10 single point with independent-particle optics (12 atoms, 144 k-points, 1 k-point for the optics, 34 empty bands, spin-polarised): 4.2 min on 16 vCPUs (Intel Xeon).", "Together these used 2.0 vCPU-hours."]}}